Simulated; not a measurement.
{"material": "amorphous SiO₂/largely crystalline HfO₂ with an oxide layer of 75% Ta and 25% Dy", "family": "dipole layers between amorphous silica and largely crystalline hafnia", "design": {"dopant": "Dy", "codopant": "Ta", "share": 75}, "added_cations_1e14_per_cm2": {"Dy": 1.81, "Ta": 5.44}, "method": "Learned potentials made this structure. NEP89 quenched the two films, and PET-MAD relaxed them, and then, with every mass set to 25 u, melted the middle of the stack at 5000 K, held it at 3200 K for 4.5 ps, cooled it to 1400 K in 9 ps and then to 100 K, and relaxed it. r²SCAN in our DFT code at 500 eV (PAW, Γ point, dipole correction) then relaxed it for up to 12 steps, towards 0.12 eV/Å. Atoms tagged 0 stayed where the potentials put them, and those tagged 2 moved as one body. The undoped stacks' and crystalline oxides' values were calculated beforehand in our DFT code, with the same PAW files. A threshold shift is the vacuum step of a blank, which is the same stack with a layer of HfO₂, less this stack's. The learned potential is poor for open 4f shells, so it melted Y in place of Dy, and only the DFT relaxation tells the two apart. There Dy is trivalent, with its 4f electrons held in the core, so their levels are left out of the gap.", "check_against_measurements": "This method missed its check: for six elements, differences between mean shifts were 0.32 V off, where 0.25 was allowed and predicting no change gives 0.44. That supports a large change's direction, and not its size. The other quantities are unchecked. Measured with Dy alone, in other stacks: about −0.25 V from a 1 nm cap, of which an unknown share reached the interface (Van Elshocht et al., Journal of Vacuum Science and Technology B 27, 209, 2009).", "limits": "There is no silicon channel, gate metal or fixed charge, and the layer was put at the interface by hand. The potentials have no explicit long-range electrostatics. PET-MAD's energies favour large dipoles more than r²SCAN's do, so it probably exaggerates differences between layers. The slab's free faces can set its gap. The melt's height is fixed by an assumed volume for each oxide, which the added thickness mostly repeats.", "note": "This is one small glass. Its step scatters from glass to glass by 0.6 to 1.2 V, depending on the layer, so only the mean of many is a prediction. A state's shares are as our DFT code divides it among the atoms, and another division would give other shares.", "caution": "Some of these results are doubtful; see the notes after them.", "zero_of_the_shifts": "The blank only adds HfO₂ to HfO₂, which should shift nothing, yet its vacuum step lies 0.26 ± 0.05 V from that of the stack with no layer, for an unknown cause. So the zero of these shifts is unsure by about that much, and those from the blank were mostly more negative than the measured ones. This layer's mean shift is negative from the blank and positive from the stack with no layer, so the calculation doesn't show which way it moves a threshold.", "threshold_shift_of_all_cells_V": {"mean": -0.129, "standard_error": 0.079, "cells": 127, "mean_from_the_stack_with_no_layer": 0.136}, "r2SCAN": {"vacuum_step_hafnia_less_silica_eV": -0.921, "slab_gap_eV": 3.526, "highest_filled_state_shares": {"O": 0.96, "Si": 0.0, "Hf": 0.02, "Dy": 0.0, "Ta": 0.02}, "lowest_empty_state_shares": {"O": 0.39, "Si": 0.0, "Hf": 0.06, "Dy": 0.0, "Ta": 0.55}, "threshold_shift_V": 0.467, "largest_force_left_eV_per_angstrom": 0.106, "dopants": {"Dy": {"effective_coordination_number": 4.62, "oxygen_bond_angstrom": 2.239, "share_of_its_oxygens_on_Si": 0.67, "share_of_its_oxygens_on_Hf": 0.22}, "Ta": {"effective_coordination_number": 5.0, "oxygen_bond_angstrom": 1.936, "share_of_its_oxygens_on_Si": 0.3, "share_of_its_oxygens_on_Hf": 0.56}}, "Si_O_Si_bridges": 40, "oxygens_on_one_Si": 16, "O_O_bonds": 0}, "structure_from_the_learned_potentials": {"cell_angstrom": [10.5, 10.5, 30.0], "elements": "O O Si Si Si O O O Si O O Si O O Si O Si O Si Si O O O O O Si O Si O O O O Si O Si Si O O Si O O O O Si O O O O O O Si O O Si O O O O O O Si O Si O Si Si O O O Si Si O O O O O O O Hf O O Hf O Hf O Hf Hf O Hf O Hf Hf O O Hf O O O Hf O O O O O O Hf O O Hf O O Hf O O Hf O Hf O Hf O Hf Hf Hf O Hf O Hf O O O Hf O O O O O O O O O Hf O O Hf O O O O Dy Dy O O Ta Ta O O O O O O O O Ta Ta O O O Ta O Ta", "tags": "11100011100110011011101000011110000000100010011110101111001111101011100022111121112122111221121122212221122111211111211112212211121212112211111211111111111111111111111111", "positions_angstrom": [[6.734, 9.58, 10.895], [1.494, 0.248, 10.438], [0.909, 6.92, 11.079], [5.177, 0.056, 6.982], [10.236, 8.836, 7.367], [8.065, 0.122, 8.681], [1.162, 2.712, 10.091], [4.6, 7.292, 13.554], [6.929, 0.969, 16.241], [1.141, 4.42, 7.761], [4.697, 5.555, 5.801], [0.114, 3.358, 11.136], [8.234, 1.586, 17.048], [2.021, 5.082, 5.396], [1.091, 3.98, 6.195], [1.873, 6.241, 12.169], [6.824, 9.875, 12.56], [6.965, 6.523, 6.944], [0.336, 9.652, 10.362], [4.813, 5.005, 9.598], [1.214, 6.398, 9.574], [5.476, 10.496, 8.544], [8.212, 6.548, 9.442], [4.266, 1.364, 6.582], [8.49, 2.088, 6.952], [3.159, 6.142, 5.927], [2.283, 10.496, 5.611], [6.68, 0.144, 9.63], [9.825, 4.473, 10.29], [9.365, 2.385, 11.579], [5.153, 6.401, 10.275], [9.384, 10.019, 6.571], [2.674, 8.983, 6.125], [4.204, 9.258, 6.702], [2.622, 1.268, 6.595], [8.585, 3.684, 6.608], [8.774, 4.814, 7.788], [2.877, 6.382, 7.514], [2.157, 1.493, 9.708], [6.706, 0.15, 6.375], [2.934, 7.616, 5.243], [1.292, 8.655, 6.956], [4.193, 10.164, 15.535], [8.154, 0.487, 7.103], [1.854, 2.555, 6.016], [9.574, 10.212, 11.209], [3.215, 4.692, 9.41], [9.559, 8.833, 17.213], [5.285, 3.843, 10.644], [9.471, 7.399, 7.175], [4.98, 2.304, 10.972], [7.084, 4.106, 6.017], [7.716, 5.194, 11.751], [9.329, 0.907, 12.248], [6.316, 1.539, 10.405], [7.368, 8.499, 13.23], [10.009, 3.853, 5.762], [5.543, 4.683, 8.165], [5.376, 10.285, 13.118], [1.124, 8.496, 11.145], [8.836, 5.687, 10.707], [2.794, 4.972, 14.234], [3.246, 8.9, 15.778], [2.164, 1.002, 8.154], [1.446, 5.174, 13.311], [2.068, 5.464, 8.577], [10.427, 0.975, 13.392], [3.643, 1.754, 10.268], [6.151, 1.843, 15.054], [8.352, 6.4, 7.807], [6.032, 5.204, 6.691], [10.206, 9.215, 8.948], [9.394, 3.277, 23.113], [1.889, 10.138, 22.494], [1.998, 1.651, 21.019], [4.987, 3.363, 20.186], [7.181, 4.441, 18.249], [1.13, 8.982, 19.844], [3.331, 8.538, 22.942], [2.152, 8.732, 14.624], [7.753, 4.428, 21.173], [0.652, 9.77, 17.898], [9.973, 8.622, 24.757], [6.006, 3.737, 21.948], [1.919, 1.543, 24.419], [3.1, 1.501, 22.756], [8.23, 8.46, 18.972], [2.587, 4.748, 20.845], [8.89, 1.616, 18.91], [4.148, 3.32, 22.908], [8.706, 1.359, 22.908], [0.592, 0.157, 20.841], [0.584, 1.029, 18.86], [6.83, 4.694, 23.653], [5.952, 10.368, 21.867], [9.245, 10.126, 19.549], [9.785, 6.972, 22.871], [7.232, 7.684, 24.684], [5.956, 6.558, 23.732], [3.435, 2.459, 15.38], [9.9, 10.113, 22.617], [1.524, 3.494, 22.619], [2.0, 8.589, 24.572], [6.734, 1.906, 22.418], [0.753, 3.607, 16.205], [0.646, 6.864, 24.332], [1.743, 6.753, 22.634], [6.871, 9.072, 20.521], [5.484, 7.364, 20.56], [3.266, 4.982, 17.169], [1.912, 4.969, 24.642], [5.313, 1.524, 19.069], [5.689, 4.986, 13.564], [5.634, 5.556, 16.171], [9.683, 4.823, 15.653], [7.142, 1.551, 19.807], [8.739, 5.181, 22.874], [9.684, 3.437, 19.206], [0.802, 3.349, 20.539], [5.037, 5.636, 21.92], [1.089, 6.999, 20.567], [3.043, 5.114, 22.933], [0.531, 3.326, 24.313], [9.611, 7.228, 19.807], [8.402, 8.481, 23.279], [9.915, 1.361, 24.601], [3.523, 7.237, 18.061], [10.372, 5.156, 21.025], [9.187, 5.674, 17.512], [7.399, 10.274, 23.277], [8.37, 8.449, 15.372], [9.936, 5.152, 24.654], [9.786, 1.738, 21.152], [5.416, 8.329, 22.495], [7.451, 6.889, 22.268], [2.478, 8.959, 17.276], [3.961, 6.705, 23.994], [4.327, 10.462, 23.18], [3.298, 7.774, 21.108], [4.755, 8.378, 18.993], [8.746, 5.223, 19.536], [4.562, 0.634, 20.653], [4.622, 5.886, 19.186], [0.707, 10.211, 24.207], [8.535, 3.631, 14.715], [9.845, 6.721, 11.451], [7.421, 10.131, 15.491], [2.607, 0.623, 13.596], [7.061, 3.29, 13.313], [6.175, 6.756, 12.108], [10.035, 9.025, 14.45], [0.298, 5.699, 14.296], [4.445, 5.879, 14.654], [7.154, 5.988, 17.171], [8.126, 6.372, 15.408], [7.222, 7.963, 17.209], [3.872, 2.629, 18.094], [0.91, 3.872, 12.461], [7.792, 0.726, 12.767], [1.786, 3.598, 18.775], [0.964, 0.371, 16.157], [7.141, 6.676, 19.322], [0.96, 10.252, 14.435], [4.321, 1.054, 14.176], [1.885, 6.491, 18.9], [3.958, 7.445, 16.049], [4.944, 2.263, 12.608], [2.5, 3.33, 16.743], [5.886, 0.619, 17.441], [3.592, 4.306, 19.264]]}, "structure_after_r2SCAN": {"cell_angstrom": [10.5, 10.5, 30.0], "elements": "O O Si Si Si O O O Si O O Si O O Si O Si O Si Si O O O O O Si O Si O O O O Si O Si Si O O Si O O O O Si O O O O O O Si O O Si O O O O O O Si O Si O Si Si O O O Si Si O O O O O O O Hf O O Hf O Hf O Hf Hf O Hf O Hf Hf O O Hf O O O Hf O O O O O O Hf O O Hf O O Hf O O Hf O Hf O Hf O Hf Hf Hf O Hf O Hf O O O Hf O O O O O O O O O Hf O O Hf O O O O Dy Dy O O Ta Ta O O O O O O O O Ta Ta O O O Ta O Ta", "tags": "11100011100110011011101000011110000000100010011110101111001111101011100022111121112122111221121122212221122111211111211112212211121212112211111211111111111111111111111111", "positions_angstrom": [[6.772, 9.526, 10.802], [1.464, 0.247, 10.441], [0.914, 6.893, 11.034], [5.177, 0.056, 6.982], [10.236, 8.836, 7.367], [8.065, 0.122, 8.681], [1.157, 2.702, 10.006], [4.555, 7.104, 13.352], [6.922, 0.795, 16.026], [1.141, 4.42, 7.761], [4.697, 5.555, 5.801], [0.081, 3.296, 11.041], [8.244, 1.373, 16.827], [2.021, 5.082, 5.396], [1.091, 3.98, 6.195], [1.894, 6.118, 12.035], [6.844, 9.789, 12.456], [6.965, 6.523, 6.944], [0.349, 9.609, 10.364], [4.802, 4.994, 9.583], [1.181, 6.425, 9.507], [5.476, 10.496, 8.544], [8.214, 6.55, 9.436], [4.266, 1.364, 6.582], [8.49, 2.088, 6.952], [3.159, 6.142, 5.927], [2.283, 10.496, 5.611], [6.688, 0.136, 9.606], [9.843, 4.449, 10.21], [9.337, 2.294, 11.432], [5.147, 6.398, 10.221], [9.384, 10.019, 6.571], [2.674, 8.983, 6.125], [4.204, 9.258, 6.702], [2.622, 1.268, 6.595], [8.585, 3.684, 6.608], [8.774, 4.814, 7.788], [2.877, 6.382, 7.514], [2.141, 1.471, 9.694], [6.706, 0.15, 6.375], [2.934, 7.616, 5.243], [1.292, 8.655, 6.956], [4.166, 9.976, 15.326], [8.154, 0.487, 7.103], [1.854, 2.555, 6.016], [9.589, 10.104, 11.238], [3.202, 4.693, 9.418], [9.583, 8.64, 16.968], [5.279, 3.821, 10.614], [9.471, 7.399, 7.175], [4.96, 2.278, 10.911], [7.084, 4.106, 6.017], [7.75, 5.095, 11.675], [9.327, 0.858, 12.196], [6.321, 1.526, 10.39], [7.377, 8.387, 13.082], [10.009, 3.853, 5.762], [5.543, 4.683, 8.165], [5.376, 10.168, 12.95], [1.164, 8.463, 11.14], [8.862, 5.65, 10.663], [2.814, 4.749, 14.036], [3.211, 8.716, 15.537], [2.164, 1.002, 8.154], [1.455, 5.062, 13.179], [2.068, 5.464, 8.577], [10.41, 1.0, 13.343], [3.635, 1.732, 10.207], [6.15, 1.694, 14.87], [8.352, 6.4, 7.807], [6.032, 5.204, 6.691], [10.206, 9.215, 8.948], [9.447, 3.024, 22.849], [1.941, 9.885, 22.23], [2.035, 1.41, 20.763], [5.033, 3.181, 19.924], [7.24, 4.224, 17.973], [1.175, 8.742, 19.592], [3.384, 8.285, 22.679], [2.105, 8.581, 14.398], [7.796, 4.188, 20.908], [0.678, 9.561, 17.657], [10.025, 8.368, 24.494], [6.062, 3.486, 21.695], [1.972, 1.29, 24.155], [3.152, 1.248, 22.492], [8.277, 8.24, 18.742], [2.621, 4.512, 20.589], [8.908, 1.392, 18.677], [4.201, 3.067, 22.645], [8.758, 1.105, 22.644], [0.641, -0.091, 20.592], [0.62, 0.803, 18.628], [6.882, 4.441, 23.39], [5.998, 10.131, 21.622], [9.289, 9.9, 19.304], [9.838, 6.718, 22.608], [7.284, 7.431, 24.42], [6.009, 6.305, 23.468], [3.41, 2.252, 15.204], [9.952, 9.86, 22.354], [1.576, 3.24, 22.356], [2.052, 8.336, 24.309], [6.792, 1.662, 22.176], [0.719, 3.428, 15.948], [0.698, 6.611, 24.069], [1.795, 6.5, 22.37], [6.907, 8.836, 20.265], [5.52, 7.125, 20.296], [3.238, 4.778, 16.901], [1.964, 4.715, 24.378], [5.322, 1.344, 18.849], [5.74, 4.845, 13.442], [5.599, 5.441, 16.024], [9.69, 4.682, 15.425], [7.163, 1.334, 19.568], [8.791, 4.928, 22.61], [9.708, 3.2, 18.958], [0.825, 3.093, 20.292], [5.099, 5.395, 21.66], [1.131, 6.757, 20.315], [3.095, 4.861, 22.67], [0.584, 3.073, 24.05], [9.65, 7.005, 19.573], [8.454, 8.228, 23.015], [9.967, 1.108, 24.337], [3.554, 7.017, 17.801], [10.417, 4.913, 20.767], [9.228, 5.505, 17.273], [7.451, 10.021, 23.013], [8.384, 8.295, 15.156], [9.988, 4.899, 24.39], [9.832, 1.5, 20.893], [5.468, 8.076, 22.232], [7.504, 6.645, 22.004], [2.474, 8.733, 17.048], [4.013, 6.451, 23.73], [4.379, 10.209, 22.917], [3.349, 7.526, 20.846], [4.792, 8.148, 18.734], [8.787, 4.99, 19.274], [4.594, 0.459, 20.449], [4.656, 5.663, 18.914], [0.759, 9.958, 23.943], [8.552, 3.478, 14.501], [9.859, 6.683, 11.425], [7.404, 9.954, 15.276], [2.604, 0.474, 13.363], [7.077, 3.145, 13.108], [6.217, 6.656, 12.027], [10.006, 8.956, 14.207], [0.355, 5.654, 14.178], [4.431, 5.7, 14.468], [7.178, 5.808, 16.943], [8.115, 6.206, 15.166], [7.249, 7.785, 16.989], [3.881, 2.437, 17.868], [0.849, 3.766, 12.388], [7.785, 0.658, 12.687], [1.791, 3.37, 18.517], [1.015, 0.211, 15.962], [7.179, 6.443, 19.055], [0.958, 10.147, 14.224], [4.295, 0.91, 14.014], [1.934, 6.238, 18.659], [3.919, 7.264, 15.789], [4.893, 2.192, 12.53], [2.439, 3.131, 16.535], [5.874, 0.444, 17.216], [3.614, 4.101, 19.006]]}, "notes_on_the_results": {"known_limit": "Where our DFT code holds a lanthanide's 4f shell in the core, it uses pslibrary's PAW files with an added f projector. That projector was set by agreement with VASP, so a repeat in VASP isn't wholly independent. "}, "run_times": ["melt and quench of 2 cells with the learned potential PET-MAD, 64 runs (170 atoms): 2,599 to 6,915 s each on 4 vCPUs (AMD EPYC, Intel Xeon).", "r²SCAN relaxation in our DFT code, 128 runs (170 atoms): 125 to 1,267 s each on 16 vCPUs (AMD EPYC, Intel Xeon).", "HSE06 single point in our DFT code, 4 runs (170 atoms): 543 to 1,200 s each on 16 vCPUs (AMD EPYC, Intel Xeon)."]}